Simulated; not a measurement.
{"formula": "Ca6CuAg5", "space_group": "Cmmm", "property": "Bader charges", "method": {"name": "r²SCAN, with Bader's analysis of the density", "program": "our DFT code", "known_error": "In our tests on over 100 crystals, our DFT code's and VASP's mean charges of an element differed by 0.01 e in the median, and by about 0.3 e at most, in perchlorates, where our DFT code's match a calculation with all the electrons."}, "notes": ["Sites are numbered by element in the order of the structure's list, and are given only where an element's atoms differ by 0.05 e or more.", "A Bader charge is not an oxidation state: in a salt it's usually smaller, and in an alloy it also counts how the atoms share the space.", "Our own script averages the atoms' charges, and gives any maximum of the density on a bond between two like atoms of a non-metal or metalloid to those atoms.", "Electrons between the atoms, as in an electride, count as an atom's unless the density has a maximum there."], "structure": {"cell": {"a": 5.176, "b": 15.522, "c": 7.334}, "sites": [["Ca", "4k", 0, 0, 0.2441], ["Ca", "8n", 0, 0.336, 0.2469], ["Cu", "2b", 0.5, 0, 0], ["Ag", "2c", 0.5, 0, 0.5], ["Ag", "4i", 0, 0.1688, 0], ["Ag", "4j", 0, 0.1681, 0.5]], "relaxed_in": "r²SCAN", "starting_structure": "a calculated one from the Alexandria database"}, "values": {"mean_charges_e": {"Ca": 1.33, "Cu": -1.32, "Ag": -1.33}, "charges_of_unlike_sites_e": {"Ag1": -1.35, "Ag2": -1.36, "Ag3": -1.29}, "mean_basin_volumes_Å3": {"Ca": 15.1, "Cu": 31.4, "Ag": 34.6}}, "ground_state": {"method": "r²SCAN", "program": "our DFT code", "energy_above_hull_meV_per_atom": 50, "magnetic_order": "none"}, "notes_on_the_results": {"notes": ["The remaining notes are on the crystal's structure and ground state.", "The crystal's relaxation began in space group P2/m with 12 atoms in the primitive cell, and ended within 0.03 Å of the higher symmetry of space group Cmmm."]}, "run_times": {"this_property": ["Our DFT code, r²SCAN single point with Bader charges (12 atoms, 300 k-points): 20 s on 16 vCPUs (AMD EPYC)."]}}